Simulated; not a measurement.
{"formula": "Li3OsBr8", "space_group": "C222", "property": "band gap", "method": {"name": "HSE06, without phonons or spin–orbit coupling", "program": "dft", "known_error": "In our one test on a magnet of a 4d or 5d metal HSE06's gap was about 2 eV wider than the measured one, and in 44 magnetic insulators of 3d metals it missed by 0.7 eV on average."}, "notes": ["Whether the gap is direct is judged in the zone of the magnetic cell, which is twice as large as the crystal's primitive cell and folds its bands.", "HSE06 with spin–orbit coupling isn't set up here for magnets.", "Spin–orbit coupling, which is left out, may change this gap.", "The remaining notes are on the crystal's structure and ground state.", "The ground state's two gaps alone don't show whether spin–orbit coupling has inverted the bands.", "The magnetic orders were compared without spin–orbit coupling, which is strong on Os, and can change which is lowest.", "r²SCAN+rVV10 can choose the wrong magnetic order, or give one to a crystal that really has none."], "values": {"band_gap_eV": 0.81, "gap_type": "direct", "least_direct_gap_eV": 0.81, "band_gap_with_spin_orbit_eV": null}, "structure": {"cell": {"a": 7.735, "b": 10.258, "c": 7.729}, "sites": [["Li", "2a", 0, 0, 0], ["Li", "4k", 0.25, 0.25, 0.8004], ["Os", "2d", 0, 0, 0.5], ["Br", "4g", 0, 0.2544, 0], ["Br", "4h", 0, 0.2388, 0.5], ["Br", "8l", 0.2295, -0.0017, 0.7251]], "relaxed_in": "r²SCAN+rVV10", "starting_structure": "a calculated one from the Alexandria database"}, "ground_state": {"method": "r²SCAN+rVV10", "program": "dft", "energy_above_hull_meV_per_atom": 46, "band_gap_eV": 0.28, "band_gap_with_spin_orbit_eV": 0.2, "magnetic_order": "antiferromagnetic"}, "run_times": {"this_property": ["HSE06 single point with band energies, 2 runs (24 atoms, 16 k-points, spin-polarised): 50 s (bands at 6 k-points) and 94 s (bands at 4 k-points) on 16 vCPUs.", "HSE06 single point with band energies (24 atoms, 16 k-points, bands at 6 k-points, spin-polarised): 68 s on 32 vCPUs (Intel Xeon).", "PBEsol+U single point, 4 runs (24 atoms, 9 k-points, spin-polarised): 18 to 29 s each on 4 vCPUs (Intel Xeon), summing to 92 s.", "PBEsol+U search for the lowest filling of the orbitals (24 atoms, 9 k-points, spin-polarised, light settings): 1.8 min on 4 vCPUs (Intel Xeon).", "Together these used 88 vCPU-minutes."]}}